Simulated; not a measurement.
{"formula": "Gd2TiO5", "space_group": "Pnma", "property": "relaxed structure and formation energy", "method": {"name": "r²SCAN", "program": "dft", "known_error": "On oxides and halides in our tests, it missed measured formation enthalpies by 0.07 eV per atom and volumes by 1% on average. Its competing phases and elements may have used one too. Put on one zero, their energies agreed within 0.13 meV per atom in nine of ten, but about one magnetic run in fifty ended in another state."}, "notes": ["A learned potential took the relaxation's first steps, and DFT finished it. No distortion of lower symmetry was looked for, except any that an order of spins or orbitals brings, so the crystal may be unstable against one.", "The hull is built from a list of measured and predicted phases of these elements, in the same method. Most of those were relaxed by a learned potential and then loosely by DFT, which in a few left the potential's cell as it was.", "In our tests the cohesive energies of 22 transition metals missed by 0.4 eV per atom on average, and a compound carries its elements' errors in proportion.", "A label such as Gd1 counts that element's sites, in the structure's order.", "The formation energy is relative to ferromagnetic hcp Gd, ω-Ti (lower in r²SCAN than its usual form) and O₂ molecules.", "The relaxed crystal is itself among the listed phases, one from the Materials Project.", "In a wide-gap oxide of Ti, V, Nb, Ta, Mo or W, the gap in r²SCAN is typically 0 to 15% below the measured edge of absorption, by our tests.", "r²SCAN can choose the wrong magnetic order, or give one to a crystal that really has none."], "caution": "Some of these results are doubtful; see the notes after them.", "values": {"formation_energy_eV_per_atom": -3.664, "energy_above_hull_meV_per_atom": 0, "cohesive_energy_eV_per_atom": 7.03, "band_gap_eV": 3.76, "gap_is_direct": false, "least_direct_gap_eV": 3.91, "density_g_per_cm3": 6.6, "volume_Å3_per_atom": 13.91, "magnetic_order": "antiferromagnetic", "kind_of_order_is_decided_in_this_method": false, "net_moment_μB_per_formula_unit": 0.0, "dimensions_of_bonding": 3, "is_polar": false, "nearest_neighbours_Å": {"Ti–O": 1.77, "Gd–O": 2.31}, "neighbours": {"Gd1 and Gd2": "7 O at 2.31 to 2.42 Å", "Ti": "5 O at 1.77 to 1.97 Å [TiO₅ square pyramid]", "O1": "1 Ti at 1.77 Å and 2 Gd at 2.40 Å", "O2 and O3": "1 Ti at 1.89 to 1.90 Å and 3 Gd at 2.31 to 2.38 Å", "O4": "2 Ti at 1.97 Å (144° apart) and 2 Gd at 2.39 and 2.42 Å", "O5": "4 Gd (1 at 2.32, 1 at 2.37 and 2 at 2.38 Å)"}, "shortest_distances_of_other_pairs_Å": {"Gd–Ti": 3.37, "Gd–Gd": 3.66, "Ti–Ti": 3.74}, "lowest_mixture_of_other_formulas": [{"formula": "Gd2Ti2O7", "space_group": "Fd-3m", "share_of_atoms": 0.688, "formation_energy_eV_per_atom": -3.59, "structure_is_from": "the Materials Project"}, {"formula": "Gd2O3", "space_group": "Ia-3", "share_of_atoms": 0.312, "formation_energy_eV_per_atom": -3.722, "structure_is_from": "the Materials Project"}], "energy_above_that_mixture_meV_per_atom": -33}, "structure": {"cell": {"a": 10.486, "b": 3.744, "c": 11.336}, "sites": [["Gd", "4c", 0.1117, 0.25, 0.2222], ["Gd", "4c", 0.1368, 0.25, 0.5562], ["Ti", "4c", 0.177, 0.25, 0.8792], ["O", "4c", 0.0122, 0.25, 0.8447], ["O", "4c", 0.224, 0.25, 0.0405], ["O", "4c", 0.2601, 0.25, 0.73], ["O", "4c", 0.2651, 0.25, 0.3819], ["O", "4c", 0.4932, 0.25, 0.1046]], "relaxed_in": "r²SCAN", "before_relaxation": {"source": "a calculated one from the Materials Project", "space_group": "Pnma", "cell": {"a": 10.498, "b": 3.746, "c": 11.344}, "sites": [["Gd", "4c", 0.1116, 0.25, 0.2222], ["Gd", "4c", 0.1366, 0.25, 0.5566], ["Ti", "4c", 0.1771, 0.25, 0.8794], ["O", "4c", 0.0117, 0.25, 0.8444], ["O", "4c", 0.2242, 0.25, 0.0409], ["O", "4c", 0.26, 0.25, 0.7299], ["O", "4c", 0.2649, 0.25, 0.3821], ["O", "4c", 0.4932, 0.25, 0.1045]]}}, "notes_on_the_results": {"notes": ["Through its 7 O, Gd1 shares edges with 5 Gd and 2 Ti, and corners with 2 Gd and 3 Ti. Through its 7 O, Gd2 shares edges with 7 Gd and 2 Ti, and corners with 2 Gd and 1 Ti. Through its 5 O, Ti shares edges with 4 Gd, and corners with 4 Gd and 2 Ti (Ti–O–Ti 144°).", "Learned potentials relaxed some other structures of this formula and put them higher, and DFT didn't calculate them, so one may still be lower. Of those with another symmetry than this one, the nearest is in space group P2_1/c, and is estimated to lie about 50 meV per atom higher.", "The magnetic order is undecided, since the lowest states are too close to rank with confidence.", "The gap depends on the order: in r²SCAN and on the same k-points, another state, with a net moment of 3.5 μB per formula unit, has a gap that is 0.05 eV narrower.", "The band gap is indirect, from a point near k = (0.5, 0.37, 0.02) to Γ. The least direct gap lies at Γ. Here k is in the reciprocal axes of the conventional cell."]}, "run_times": {"relaxation_and_ground_state": ["The learned potential PET-OMat, first guess at the structure, which DFT may not use (32 atoms): 14 s on 4 vCPUs (Intel Xeon).", "r²SCAN single point, 17 runs (32 atoms, spin-polarised): from 22 s (24 k-points, light settings) to 3.9 min (90 k-points) on 4 vCPUs, summing to 16 min.", "r²SCAN single point, 43 runs (spin-polarised): from 7 s to 51 s (both of those: 32 atoms, 24 k-points, light settings) on 16 vCPUs, summing to 14 min.", "r²SCAN relaxation (32 atoms, 24 k-points, spin-polarised, 6 steps): 64 s on 4 vCPUs (AMD EPYC).", "r²SCAN single point with band energies (32 atoms, 90 k-points, bands at 63 k-points, spin-polarised): 4.1 min on 4 vCPUs (AMD EPYC 9R45).", "r²SCAN single point with band energies, 2 runs (32 atoms, 90 k-points, spin-polarised): 5 s (bands at 10 k-points) and 5 s (bands at 20 k-points) on one H100 GPU.", "Together these used 5.1 vCPU-hours and 9 s of an H100."]}}